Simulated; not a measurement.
{"formula": "TiTa2O6", "space_group": "C2/m", "property": "plasma frequency and Fermi velocity", "method": {"name": "r²SCAN+U (U = 1.4 eV on Ti)", "program": "The DFT code and BoltzTraP2 26.3.1", "known_error": "In our tests on 28 metals, its plasma frequencies missed the measured ones by 13% in the median and were mostly too high, most of all in the magnets Fe and FeSn, at 1.7 and 2.6 times the measured."}, "notes": ["BoltzTraP2 interpolated the bands from 758 irreducible k-points. The sums over the Fermi surface are at 300 K, without spin–orbit coupling, averaged over magnetic domains. The plasma frequency is Drude's, unscreened. All electrons are taken to have one mean free path λ, which isn't calculated. Correlations that make electrons heavier are left out.", "These figures depend on the U, and this method can leave a real Mott insulator metallic.", "These are the figures of the magnetic order that is given, and can change much with that order.", "The remaining notes are on the crystal's structure and ground state.", "r²SCAN+U can choose the wrong magnetic order, or give one to a crystal that really has none.", "A U can give moments to a compound with one d electron that really has none, as it does the metal SrVO₃, and VO₂, whose ions really pair."], "caution": "Some of these results are doubtful; see the notes after them.", "values": {"plasma_frequency_eV": 1.43, "rms_fermi_velocity_1e5_m_per_s": 1.92, "resistivity_times_mean_free_path_1e-16_ohm_m2": 51.9, "lowest_plasma_frequency_eV": 0.9, "highest_plasma_frequency_eV": 2.03, "resistivity_times_mean_free_path_along_best_axis_1e-16_ohm_m2": 29.9, "resistivity_times_mean_free_path_along_worst_axis_1e-16_ohm_m2": 89.8}, "structure": {"cell": {"a": 9.129, "b": 6.772, "c": 7.401, "beta": 113.4}, "sites": [["Ti", "2a", 0, 0, 0], ["Ti", "2c", 0, 0, 0.5], ["Ta", "4i", 0.3222, 0, 0.3251], ["Ta", "4i", 0.3318, 0, 0.8304], ["O", "4g", 0, 0.3119, 0], ["O", "4i", 0.1087, 0, 0.3127], ["O", "4i", 0.2473, 0, 0.0387], ["O", "4i", 0.435, 0, 0.6277], ["O", "8j", 0.1747, 0.2019, 0.6776]], "relaxed_in": "r²SCAN+U (U = 1.4 eV on Ti)", "starting_structure": "a calculated one from the Alexandria database"}, "ground_state": {"method": "r²SCAN+U", "program": "dft", "energy_above_hull_meV_per_atom": 32, "magnetic_order": "antiferromagnetic"}, "notes_on_the_results": {"notes": ["The plasma frequency is 2.03 eV at 11° from c, 1.08 along b and 0.90 at 11° from the normal to the bc plane, with a root mean square of 1.43.", "The resistivity times λ is 29.9 × 10⁻¹⁶ Ω m² at 9° from c, 75.9 along b and 89.8 at 9° from the normal to the bc plane, with a harmonic mean of 51.9.", "In this method it has few carriers, whose number rests on a slight overlap of the bands, so these figures are only rough.", "The remaining notes are on the crystal's structure and ground state.", "The crystal comes out as a metal with its U, which suits insulators: a U favours moments, and an order of charges or orbitals that would open a gap can be missed."]}, "run_times": {"this_property": ["r²SCAN+U single point with band energies, 5 runs (36 atoms, 240 k-points, spin-polarised): from 90 s (bands at 98 k-points) to 5.0 min (bands at 758 k-points) on 16 vCPUs (AMD EPYC), summing to 16 min.", "BoltzTraP2, band interpolation and Boltzmann transport, 3 runs (36 atoms, 18 bands): from 3 s (98 irreducible k-points) to 5 s (758 irreducible k-points) on 4 vCPUs, summing to 11 s.", "Together these used 4.2 vCPU-hours."]}}